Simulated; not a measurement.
{"formula": "KSi2P3", "space_group": "C2/c", "property": "relaxed structure and ground state", "method": {"name": "rVV10", "program": "VASP 6.6.1", "in_general": "The crystal is relaxed with density functional theory in VASP, a plane-wave PAW code, using rVV10, a nonlocal van der Waals functional, with spin. DFT starts from a learned potential's guess (PET-MAD or PET-OMat) where that lies near the starting structure, and from the starting structure too where the guess goes far. A few collinear magnetic orders are tried wherever a moment survives, and the relaxation keeps the starting symmetry unless such an order lowers it. All this is at 0 K, for perfectly ordered crystals, without zero-point energy, spin–orbit coupling or a Hubbard U. VASP gives the energies, forces and stresses, and our own optimiser moves the atoms and the cell, with the stress corrected for the finite cutoff."}, "values": {"volume_Å3_per_atom": 22.9, "density_g_per_cm3": 2.27, "formation_energy_eV_per_atom": -0.381, "band_gap_eV": 1.05, "least_direct_gap_eV": 1.15, "magnetic_order": "none"}, "structure": {"cell": {"a": 10.25, "b": 10.249, "c": 21.084, "beta": 96.98}, "sites": [["K", "8f", 0.0792, 0.1878, 0.0679], ["K", "8f", 0.1702, 0.4373, 0.432], ["Si", "4e", 0, 0.061, 0.25], ["Si", "4e", 0, 0.5641, 0.25], ["Si", "8f", 0.0314, 0.1875, 0.8754], ["Si", "8f", 0.2187, 0.4375, 0.6249], ["Si", "8f", 0.2484, 0.1875, 0.75], ["P", "8f", 0.078, 0.3127, 0.5612], ["P", "8f", 0.1007, 0.4298, 0.1835], ["P", "8f", 0.1161, 0.0545, 0.6826], ["P", "8f", 0.1339, 0.1952, 0.3165], ["P", "8f", 0.1498, 0.3204, 0.8174], ["P", "8f", 0.1724, 0.0623, 0.9388]], "relaxed_in": "rVV10", "starting_structure": "a measured one from the Crystallography Open Database", "before_relaxation": {"space_group": "C2/c", "cell": {"a": 10.133, "b": 10.138, "c": 21.118, "beta": 96.88}, "sites": [["K", "8f", 0.079, 0.1879, 0.067], ["K", "8f", 0.1706, 0.4373, 0.433], ["Si", "4e", 0, 0.061, 0.25], ["Si", "4e", 0, 0.564, 0.25], ["Si", "8f", 0.031, 0.1875, 0.8736], ["Si", "8f", 0.2192, 0.4375, 0.6266], ["Si", "8f", 0.2484, 0.1877, 0.75], ["P", "8f", 0.0787, 0.3125, 0.5639], ["P", "8f", 0.1013, 0.4301, 0.1847], ["P", "8f", 0.1156, 0.0556, 0.6838], ["P", "8f", 0.134, 0.1953, 0.3153], ["P", "8f", 0.1488, 0.3195, 0.8164], ["P", "8f", 0.1718, 0.0623, 0.9361]]}}, "measured": ["Measured at an unlisted temperature: a = 10.133 Å, b = 10.138 Å, c = 21.118 Å and β = 96.88° (Feng et al., Journal of Solid State Chemistry, 2013; COD 1562574). The relaxed volume is 2.1% larger. In the measured cell, the relaxed fractional coordinates put every atom within 0.06 Å of its measured place."], "notes_on_the_results": {"notes": ["Relaxed KSi₂P₃: space group C2/c, 48 atoms in the primitive cell, 22.90 Å³ per atom, 2.27 g/cm³", "Neighbours: K1 and K2 have 8 P at 3.25 to 3.63 Å and 2 K at 3.62 to 3.63 Å. Si1, Si2 and Si5 have 4 P at 2.29 to 2.30 Å [SiP₄ tetrahedron, angles 104 to 118°]. Si3 and Si4 have 4 P at 2.25 to 2.28 Å [SiP₄ tetrahedron, angles 107 to 116°]. P1 and P6 have 2 Si at 2.25 Å (107° apart) and 4 K at 3.25 to 3.63 Å. P2, P3, P4 and P5 have 3 Si at 2.28 to 2.30 Å and 2 K at 3.45 to 3.47 Å. The shortest Si–Si distance is 3.60 Å.", "Formation energy: −0.381 eV per atom, from bcc K (space group Im-3m), Si (space group Fd-3m) and black P (space group Cmce; measured enthalpies usually start from red P or else from white P, which lies higher).", "Magnetism: no moments survive from a start with parallel spins.", "Band gap (rVV10): 1.05 eV, indirect, from a point near k = (0.33, 0.33, 0) to Γ. At their nearest, the two edges' k-points lie 0.29 Å⁻¹ apart. The least direct gap is 1.15 eV, at Γ. Here k is in the reciprocal axes of the conventional cell."]}, "run_times": {"this_calculation": ["The learned potential PET-MAD, first guess at the structure, which DFT may not use (48 atoms): 13 s on 4 vCPUs (AMD EPYC).", "VASP, rVV10 single point, 2 runs (48 atoms): 3.0 min (9 k-points, spin-polarised, light settings) and 4.9 min (18 k-points) on 32 vCPUs (AMD EPYC).", "The learned potential PET-OMat, finite-difference Hessian to precondition DFT's relaxation (48 atoms): 14 s on 4 vCPUs (Intel Xeon).", "VASP, rVV10 relaxation (48 atoms, 9 k-points, 4 steps): 15 min on 32 vCPUs (Intel Xeon).", "VASP, rVV10 single point with band energies (48 atoms, 15 k-points, bands at 86 k-points): 19 min on 32 vCPUs (AMD EPYC).", "Together these used 22 vCPU-hours."]}}